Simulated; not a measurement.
{"formula": "CaAu4Zn2Ga", "space_group": "R-3m", "property": "Mössbauer parameters", "of": {"nucleus": "197Au"}, "method": {"name": "r²SCAN", "program": "dft", "known_error": "Those of linear gold(I) were 11 to 38% too small, and those of square-planar gold(III) up to 1.9 mm/s off, most of all where the measured one is near zero."}, "notes": ["Spin–orbit coupling is left out, which can move the gradients at and beside Au. In our tests it moved some heavy elements' by next to nothing, and Bi's in Bi₂Se₃ by over half.", "The line was fitted to shifts from −1.47 to +2.45 mm/s, so one outside that range may be further off."], "caution": "Some of these results are doubtful; see the notes after them.", "values": {"sites": {"Au1": {"isomer_shift_mm_per_s": null, "quadrupole_splitting_mm_per_s": 0.4, "Vzz_1e21_V_per_m2": 3.79, "asymmetry": 0, "Vzz_axis": "along c"}, "Au2": {"isomer_shift_mm_per_s": null, "quadrupole_splitting_mm_per_s": 1.17, "Vzz_1e21_V_per_m2": 11.0, "asymmetry": 0, "Vzz_axis": "along c (towards a neighbouring Ga)"}}}, "structure": {"cell": {"a": 4.418, "c": 26.515}, "sites": [["Ca", "3a", 0, 0, 0], ["Au", "6c", 0, 0, 0.1309], ["Au", "6c", 0, 0, 0.4001], ["Zn", "6c", 0, 0, 0.2505], ["Ga", "3b", 0, 0, 0.5]], "relaxed_in": "r²SCAN", "starting_structure": "a calculated one from the Alexandria database"}, "ground_state": {"method": "r²SCAN", "program": "dft", "energy_above_hull_meV_per_atom": 101, "magnetic_order": "none"}, "notes_on_the_results": {"notes": ["The parameters are for atoms at rest. Velocities are for the γ ray of 77.3 keV. The splitting has the sign of eQVzz, for the ground level's tabulated quadrupole moment Q of +547 mb (Stone, IAEA, INDC(NDS)-0833, 2021). A site's number counts its element's sites in the structure's order.", "At Au1 the isomer shift comes out as +2.02 mm/s.", "At Au2 the isomer shift comes out as +5.22 mm/s.", "At Au2, a coarser mesh of k-points changes the quadrupole splitting by 0.08 mm/s.", "By Löwdin's projections in the DFT code, Au1's d orbitals hold 9.71 electrons, and dxy + dx²−y² − (dxz + dyz)/2 − dz² is −0.04, with z along the axis of Vzz; Au2's d orbitals hold 9.71 electrons, and dxy + dx²−y² − (dxz + dyz)/2 − dz² is +0.02, with z along the axis of Vzz. These counts move charge from anions to cations, so they compare only between sites with like neighbours, and to about 0.03 electron. A positive imbalance makes Vzz more positive, but uneven p orbitals, which aren't counted, often outweigh it.", "The isomer shift is against a source in Pt, from the density at the nucleus by a straight line that is fitted to the measured shifts of 12 sites. It misses those by nearly a fifth of their range, so the shift isn't given as a value."]}, "run_times": {"this_property": ["r²SCAN single point with electric field gradients (8 atoms, 3,200 k-points): 69 s on 4 vCPUs (Intel Xeon).", "r²SCAN single point with electric field gradients on a coarser k-mesh as a check (8 atoms, 1,350 k-points): 46 s on 4 vCPUs (Intel Xeon).", "r²SCAN single point (8 atoms, 722 k-points): 27 s on 4 vCPUs (AMD EPYC).", "Together these used 9.5 vCPU-minutes."]}}